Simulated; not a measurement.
{"material": "amorphous SiO₂/largely crystalline HfO₂ with an oxide layer of 75% Li and 25% Y", "family": "dipole layers between amorphous silica and largely crystalline hafnia", "design": {"dopant": "Y", "codopant": "Li", "share": 75}, "added_cations_1e14_per_cm2": {"Li": 5.44, "Y": 1.81}, "method": "Learned potentials made this structure. NEP89 quenched the two films, and PET-MAD relaxed them, and then, with every mass set to 25 u, melted the middle of the stack at 5000 K, held it at 3200 K for 4.5 ps, cooled it to 1400 K in 9 ps and then to 100 K, and relaxed it. r²SCAN at 500 eV (PAW, Γ point, dipole correction) then relaxed it for up to 12 steps, towards 0.12 eV/Å. Atoms tagged 0 stayed where the potentials put them, and those tagged 2 moved as one body. The undoped stacks' and crystalline oxides' values were calculated beforehand in the DFT code, with the same PAW files. A threshold shift is the vacuum step of a blank, which is the same stack with a layer of HfO₂, less this stack's.", "check_against_measurements": "This method missed its check: for six elements, differences between mean shifts were 0.32 V off, where 0.25 was allowed and predicting no change gives 0.44. That supports a large change's direction, and not its size. The other quantities are unchecked. No measured shift was compared for Li. Measured with Y alone, in other stacks: −0.14 V for 0.1 nm of its oxide, and −0.22 V for 0.7 nm (Zheng et al., IEEE Transactions on Electron Devices, 2022).", "limits": "There is no silicon channel, gate metal or fixed charge, and the layer was put at the interface by hand. The potentials have no explicit long-range electrostatics. PET-MAD's energies favour large dipoles more than r²SCAN's do, so it probably exaggerates differences between layers. The slab's free faces can set its gap. The melt's height is fixed by an assumed volume for each oxide, which the added thickness mostly repeats.", "note": "This is one small glass. Its step scatters from glass to glass by 0.6 to 1.2 V, depending on the layer, so only the mean of many is a prediction. A state's shares are as the DFT code divides it among the atoms, and another division would give other shares.", "zero_of_the_shifts": "The blank only adds HfO₂ to HfO₂, which should shift nothing, yet its vacuum step lies 0.26 ± 0.05 V from that of the stack with no layer, for an unknown cause. So the zero of these shifts is unsure by about that much, and those from the blank were mostly more negative than the measured ones.", "threshold_shift_of_all_cells_V": {"mean": -0.751, "standard_error": 0.082, "cells": 127, "mean_from_the_stack_with_no_layer": -0.49}, "r2SCAN": {"vacuum_step_hafnia_less_silica_eV": -0.554, "slab_gap_eV": 4.242, "highest_filled_state_shares": {"O": 0.92, "Si": 0.0, "Hf": 0.05, "Li": 0.02, "Y": 0.0}, "lowest_empty_state_shares": {"O": 0.66, "Si": 0.16, "Hf": 0.1, "Li": 0.04, "Y": 0.04}, "threshold_shift_V": -1.141, "largest_force_left_eV_per_angstrom": 0.084, "dopants": {"Li": {"effective_coordination_number": 2.83, "oxygen_bond_angstrom": 1.937, "share_of_its_oxygens_on_Si": 0.46, "share_of_its_oxygens_on_Hf": 0.62}, "Y": {"effective_coordination_number": 4.63, "oxygen_bond_angstrom": 2.233, "share_of_its_oxygens_on_Si": 0.67, "share_of_its_oxygens_on_Hf": 0.56}}, "Si_O_Si_bridges": 43, "oxygens_on_one_Si": 10, "O_O_bonds": 0}, "structure_from_the_learned_potentials": {"cell_angstrom": [10.5, 10.5, 28.0], "elements": "O O O O O Si Si O O O O O O O Si O O Si O O O Si Si Si Si O O Si O O O Si O Si O O O O O O O Si O O O Si O Si O O Si Si O O Si O Si O O Si Si O O O Si O Si O O Si O Si O O O O Hf Hf O Hf Hf O O O O O O O O Hf O O Hf Hf O Hf O Hf Hf O O O Hf O Hf Hf O Hf O Hf O O O O Hf O Hf Hf O Hf O Hf O Hf O O O O O O O O O O O O O O O Hf Hf Hf O O Li O Li Li O Y Y O O Li O Li Li O", "tags": "00010000110000011110000101110100111110010010011010111110110100111001111021121221221111122221212221111121122211212212122211121112221211222121211211111111111111", "positions_angstrom": [[8.595, 2.858, 5.245], [7.49, 2.323, 7.555], [4.572, 2.184, 7.84], [3.978, 6.562, 11.721], [8.938, 7.068, 8.497], [7.246, 3.088, 6.146], [4.482, 1.883, 6.25], [7.182, 4.684, 6.429], [10.098, 0.607, 12.633], [3.404, 0.917, 9.933], [0.291, 10.341, 7.91], [3.583, 8.041, 5.793], [9.866, 8.601, 6.204], [5.073, 6.066, 6.358], [10.054, 2.414, 5.847], [10.249, 3.904, 11.364], [2.551, 4.227, 11.842], [4.859, 1.428, 9.229], [5.814, 1.742, 12.678], [5.875, 2.416, 5.566], [7.478, 7.368, 6.395], [3.532, 6.531, 6.397], [8.811, 2.454, 8.478], [0.223, 4.79, 14.258], [6.568, 6.095, 6.932], [8.674, 3.784, 9.324], [5.252, 9.067, 11.857], [6.102, 2.887, 11.647], [2.935, 6.519, 7.918], [3.69, 4.876, 9.67], [10.207, 0.818, 5.509], [3.209, 9.513, 6.381], [5.202, 4.253, 11.84], [9.524, 9.798, 11.906], [9.972, 8.469, 12.669], [3.045, 8.501, 13.211], [8.979, 1.158, 9.397], [2.65, 5.409, 5.584], [6.499, 6.269, 8.553], [5.776, 2.379, 10.122], [4.184, 0.282, 6.006], [2.167, 3.931, 6.125], [1.223, 5.581, 9.998], [8.343, 9.506, 8.022], [10.048, 2.59, 7.457], [7.727, 6.727, 9.554], [7.887, 8.742, 15.378], [9.527, 10.202, 8.92], [8.262, 5.751, 10.744], [0.786, 3.398, 5.421], [3.908, 4.996, 11.257], [3.879, 8.182, 11.846], [9.915, 9.527, 10.326], [5.289, 10.327, 9.081], [1.062, 4.838, 11.467], [2.064, 4.099, 7.759], [3.715, 9.85, 9.388], [3.199, 8.776, 10.488], [1.741, 9.798, 5.785], [8.724, 4.201, 10.867], [8.673, 8.107, 7.228], [3.147, 9.31, 7.983], [0.776, 5.68, 12.832], [6.99, 7.692, 13.062], [6.842, 8.682, 11.8], [3.262, 2.797, 5.72], [2.335, 5.307, 8.83], [7.151, 7.986, 10.385], [7.843, 9.957, 11.978], [6.653, 8.044, 14.625], [8.451, 1.059, 15.066], [0.245, 10.005, 6.32], [3.89, 2.749, 22.688], [5.124, 2.7, 19.076], [6.85, 3.567, 15.391], [1.449, 2.748, 22.749], [9.398, 1.064, 18.534], [2.598, 4.497, 22.323], [9.098, 7.997, 20.734], [1.265, 9.616, 17.395], [0.01, 6.247, 21.224], [9.139, 9.752, 22.684], [4.684, 6.262, 19.034], [1.918, 5.017, 18.134], [9.929, 6.275, 18.994], [2.528, 9.89, 18.948], [3.103, 1.037, 13.933], [9.138, 2.752, 22.687], [6.697, 2.749, 22.741], [2.597, 0.997, 22.322], [6.378, 1.0, 20.923], [7.29, 7.358, 18.058], [7.844, 4.499, 22.316], [3.628, 4.227, 18.646], [1.449, 9.746, 22.747], [0.012, 2.749, 21.218], [9.101, 1.006, 20.731], [3.514, 9.941, 14.875], [3.991, 0.895, 18.461], [5.1, 9.736, 19.117], [0.935, 3.324, 14.447], [2.733, 2.465, 18.209], [2.598, 7.996, 22.324], [1.395, 9.545, 15.155], [0.662, 6.232, 17.27], [5.26, 6.25, 21.214], [6.374, 4.5, 20.925], [7.845, 7.998, 22.316], [8.077, 10.098, 17.86], [6.233, 3.082, 17.093], [3.85, 1.0, 20.737], [10.193, 8.113, 17.04], [6.698, 6.25, 22.74], [3.891, 9.752, 22.694], [8.895, 8.209, 18.562], [3.849, 8.003, 20.737], [3.807, 8.201, 18.638], [7.847, 1.0, 22.314], [1.126, 0.998, 20.933], [0.013, 9.747, 21.218], [9.158, 4.718, 14.193], [8.91, 4.333, 18.604], [9.952, 4.532, 16.969], [5.26, 2.749, 21.215], [4.723, 7.916, 16.931], [5.578, 9.361, 14.762], [10.297, 2.811, 19.141], [1.124, 4.5, 20.937], [1.451, 6.247, 22.755], [3.894, 6.25, 22.691], [10.348, 9.761, 19.092], [6.699, 9.75, 22.742], [4.688, 4.504, 16.97], [2.11, 7.708, 17.577], [9.095, 4.505, 20.732], [3.847, 4.503, 20.734], [9.139, 6.248, 22.696], [7.079, 4.771, 18.036], [1.126, 7.994, 20.935], [7.184, 10.474, 16.1], [5.26, 9.75, 21.219], [5.854, 6.308, 17.195], [5.601, 1.105, 16.873], [6.376, 8.0, 20.925], [1.077, 3.175, 17.733], [7.678, 3.341, 11.75], [2.785, 2.874, 14.182], [7.3, 5.055, 14.34], [0.874, 5.992, 15.226], [0.156, 1.109, 14.648], [0.967, 7.799, 13.885], [6.317, 6.579, 15.21], [3.153, 0.008, 16.713], [8.683, 3.538, 15.565], [8.076, 2.439, 17.871], [4.132, 1.048, 12.364], [7.65, 1.225, 13.183], [0.202, 0.899, 16.985]]}, "structure_after_r2SCAN": {"cell_angstrom": [10.5, 10.5, 28.0], "elements": "O O O O O Si Si O O O O O O O Si O O Si O O O Si Si Si Si O O Si O O O Si O Si O O O O O O O Si O O O Si O Si O O Si Si O O Si O Si O O Si Si O O O Si O Si O O Si O Si O O O O Hf Hf O Hf Hf O O O O O O O O Hf O O Hf Hf O Hf O Hf Hf O O O Hf O Hf Hf O Hf O Hf O O O O Hf O Hf Hf O Hf O Hf O Hf O O O O O O O O O O O O O O O Hf Hf Hf O O Li O Li Li O Y Y O O Li O Li Li O", "tags": "00010000110000011110000101110100111110010010011010111110110100111001111021121221221111122221212221111121122211212212122211121112221211222121211211111111111111", "positions_angstrom": [[8.595, 2.858, 5.245], [7.49, 2.323, 7.555], [4.572, 2.184, 7.84], [3.982, 6.568, 11.704], [8.938, 7.068, 8.497], [7.246, 3.088, 6.146], [4.482, 1.883, 6.25], [7.182, 4.684, 6.429], [9.981, 0.643, 12.622], [3.345, 0.923, 9.883], [0.291, 10.341, 7.91], [3.583, 8.041, 5.793], [9.866, 8.601, 6.204], [5.073, 6.066, 6.358], [10.054, 2.414, 5.847], [10.243, 3.928, 11.335], [2.515, 4.244, 11.85], [4.821, 1.427, 9.237], [5.921, 1.727, 12.693], [5.875, 2.416, 5.566], [7.478, 7.368, 6.395], [3.532, 6.531, 6.397], [8.811, 2.454, 8.478], [0.168, 4.846, 14.188], [6.568, 6.095, 6.932], [8.674, 3.799, 9.302], [5.181, 9.111, 11.836], [6.103, 2.883, 11.658], [2.935, 6.519, 7.918], [3.677, 4.859, 9.68], [10.207, 0.818, 5.509], [3.209, 9.513, 6.381], [5.164, 4.224, 11.86], [9.46, 9.812, 11.898], [9.891, 8.483, 12.665], [2.964, 8.482, 13.193], [8.98, 1.159, 9.391], [2.65, 5.409, 5.584], [6.499, 6.269, 8.553], [5.732, 2.37, 10.14], [4.184, 0.282, 6.006], [2.167, 3.931, 6.125], [1.222, 5.612, 9.981], [8.343, 9.506, 8.022], [10.048, 2.59, 7.457], [7.716, 6.747, 9.553], [7.769, 8.731, 15.359], [9.527, 10.202, 8.92], [8.266, 5.778, 10.732], [0.786, 3.398, 5.421], [3.894, 4.997, 11.269], [3.814, 8.184, 11.846], [9.897, 9.529, 10.326], [5.266, 10.326, 9.118], [1.035, 4.883, 11.45], [2.064, 4.099, 7.759], [3.68, 9.855, 9.396], [3.148, 8.772, 10.476], [1.741, 9.798, 5.785], [8.719, 4.228, 10.845], [8.673, 8.107, 7.228], [3.147, 9.31, 7.983], [0.734, 5.757, 12.776], [6.9, 7.703, 13.027], [6.778, 8.698, 11.774], [3.262, 2.797, 5.72], [2.335, 5.307, 8.83], [7.091, 7.993, 10.362], [7.78, 9.964, 11.927], [6.534, 8.058, 14.591], [8.373, 1.036, 15.051], [0.245, 10.005, 6.32], [3.816, 2.812, 22.641], [5.068, 2.754, 19.02], [6.834, 3.619, 15.329], [1.374, 2.811, 22.702], [9.319, 1.132, 18.495], [2.524, 4.56, 22.276], [9.024, 8.06, 20.687], [1.191, 9.684, 17.35], [-0.065, 6.31, 21.177], [9.065, 9.815, 22.637], [4.629, 6.326, 18.984], [1.877, 5.102, 18.11], [9.882, 6.332, 18.94], [2.462, 9.949, 18.88], [3.167, 1.017, 13.768], [9.064, 2.814, 22.64], [6.623, 2.812, 22.694], [2.523, 1.06, 22.275], [6.304, 1.063, 20.876], [7.25, 7.396, 18.022], [7.77, 4.562, 22.268], [3.58, 4.28, 18.603], [1.374, 9.808, 22.7], [-0.063, 2.812, 21.171], [9.026, 1.068, 20.684], [3.431, 9.994, 14.841], [3.93, 0.968, 18.407], [5.02, 9.807, 19.069], [0.838, 3.357, 14.279], [2.659, 2.533, 18.207], [2.523, 8.059, 22.277], [1.309, 9.656, 15.09], [0.616, 6.286, 17.231], [5.185, 6.312, 21.167], [6.299, 4.563, 20.877], [7.77, 8.061, 22.269], [8.015, 10.143, 17.819], [6.184, 3.137, 17.017], [3.776, 1.063, 20.69], [10.133, 8.161, 16.97], [6.623, 6.313, 22.693], [3.816, 9.815, 22.647], [8.844, 8.266, 18.512], [3.775, 8.066, 20.69], [3.74, 8.26, 18.591], [7.773, 1.063, 22.267], [1.052, 1.061, 20.886], [-0.061, 9.81, 21.17], [9.101, 4.849, 14.13], [8.852, 4.396, 18.566], [9.901, 4.586, 16.924], [5.186, 2.812, 21.168], [4.716, 8.025, 16.914], [5.474, 9.381, 14.682], [10.23, 2.87, 19.094], [1.05, 4.563, 20.89], [1.376, 6.31, 22.708], [3.819, 6.312, 22.644], [10.289, 9.824, 19.038], [6.624, 9.813, 22.695], [4.644, 4.558, 16.933], [2.068, 7.786, 17.466], [9.021, 4.568, 20.685], [3.772, 4.566, 20.687], [9.065, 6.311, 22.648], [7.032, 4.828, 17.966], [1.052, 8.056, 20.888], [7.092, 10.476, 16.078], [5.185, 9.813, 21.171], [5.793, 6.362, 17.169], [5.545, 1.154, 16.814], [6.301, 8.063, 20.878], [1.023, 3.261, 17.726], [7.664, 3.376, 11.708], [2.58, 2.842, 13.564], [7.206, 5.122, 14.275], [0.848, 5.999, 15.183], [0.053, 1.164, 14.656], [0.865, 7.856, 13.932], [6.177, 6.595, 15.158], [3.057, 0.135, 16.648], [8.648, 3.738, 15.572], [8.007, 2.501, 17.848], [4.46, 0.71, 12.411], [7.697, 1.219, 13.184], [0.126, 0.966, 16.942]]}, "run_times": ["melt and quench of 2 cells with the learned potential PET-MAD, 64 runs (158 atoms): 1,985 to 5,179 s each on 4 vCPUs (AMD EPYC, Intel Xeon).", "r²SCAN relaxation, 127 runs (158 atoms): 90 to 595 s each on 16 vCPUs (AMD EPYC, Intel Xeon).", "HSE06 single point, 4 runs (158 atoms): 403 to 1,016 s each on 16 vCPUs (AMD EPYC, Intel Xeon)."]}